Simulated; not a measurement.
{"formula": "Au5Zn2Al", "space_group": "Pbam", "property": "relaxed structure and formation energy", "method": {"name": "r²SCAN", "program": "dft", "known_error": "On alloys and other crystals with few anions or none in our tests, it missed measured formation enthalpies by 0.05 eV per atom and volumes by 1.5% on average. Its competing phases and elements may have used any of our builds. Put on one zero, their energies agreed within 0.13 meV per atom in nine of ten, but about one magnetic run in fifty ended in another state."}, "notes": ["The values with spin–orbit coupling rest on a further run, with no atom moved. All the others leave it out.", "The hull is built from a list of measured and predicted phases of these elements, in the same method. Most of those were relaxed by a learned potential and then loosely by DFT, which in a few left the potential's cell as it was.", "In our tests the cohesive energies of 22 transition metals missed by 0.4 eV per atom on average, and a compound carries its elements' errors in proportion.", "The states at the Fermi level are averaged over about 0.1 eV.", "A label such as Au1 counts that element's sites, in the structure's order.", "The formation energy is relative to fcc Au, hcp Zn and fcc Al.", "Our list of phases has no other structure of this formula, so none was compared."], "values": {"formation_energy_eV_per_atom": -0.229, "energy_above_hull_meV_per_atom": 18, "cohesive_energy_eV_per_atom": 3.19, "band_gap_eV": 0.0, "states_at_fermi_level_per_eV_per_atom": 0.24, "unenhanced_sommerfeld_coefficient_mJ_per_K2_per_mol_of_atoms": 0.58, "density_g_per_cm3": 14.6, "volume_Å3_per_atom": 16.25, "magnetic_order": "none", "formation_energy_with_spin_orbit_eV_per_atom": -0.239, "band_gap_with_spin_orbit_eV": 0.0, "states_at_fermi_level_with_spin_orbit_per_eV_per_atom": 0.25, "dimensions_of_bonding": 3, "is_polar": false, "nearest_neighbours_Å": {"Au–Al": 2.61, "Au–Zn": 2.72}, "neighbours": {"Au1": "4 Zn at 2.78 Å, 2 Al at 2.80 Å and 6 Au (2 at 2.97 and 4 at 2.99 Å) [cuboctahedron]", "Au2": "1 Al at 2.61 Å, 4 Zn (2 at 2.72 and 2 at 2.91 Å) and 7 Au at 2.82 to 3.04 Å", "Au3": "2 Al at 2.62 Å, 4 Zn (1 at 2.73, 2 at 2.81 and 1 at 2.92 Å) and 7 Au at 2.98 to 3.07 Å", "Zn": "10 Au at 2.72 to 2.92 Å", "Al": "8 Au (2 at 2.61, 4 at 2.62 and 2 at 2.80 Å) [cube]"}, "shortest_distances_of_other_pairs_Å": {"Zn–Al": 3.22, "Zn–Zn": 3.6}, "lowest_mixture_of_other_formulas": [{"formula": "Au5Zn3", "space_group": "Ibam", "share_of_atoms": 0.625, "formation_energy_eV_per_atom": -0.192, "structure_is_from": "the Materials Project"}, {"formula": "Au7Al4", "space_group": "P2_1/m", "share_of_atoms": 0.344, "formation_energy_eV_per_atom": -0.349, "structure_is_from": "our own calculations"}, {"formula": "AuZn", "space_group": "P2_13", "share_of_atoms": 0.031, "formation_energy_eV_per_atom": -0.232, "structure_is_by_analogy": true}], "energy_above_that_mixture_meV_per_atom": 18}, "structure": {"cell": {"a": 5.592, "b": 10.968, "c": 4.238}, "sites": [["Au", "2a", 0, 0, 0], ["Au", "4g", 0.0904, 0.2664, 0], ["Au", "4h", 0.1836, 0.6039, 0.5], ["Zn", "4h", 0.1663, 0.8597, 0.5], ["Al", "2c", 0, 0.5, 0]], "relaxed_in": "r²SCAN", "before_relaxation": {"source": "a calculated one from the Alexandria database", "space_group": "Pbam", "cell": {"a": 5.623, "b": 10.967, "c": 4.36}, "sites": [["Au", "2a", 0, 0, 0], ["Au", "4g", 0.1017, 0.2657, 0], ["Au", "4h", 0.1729, 0.6048, 0.5], ["Zn", "4h", 0.1574, 0.859, 0.5], ["Al", "2c", 0, 0.5, 0]]}}, "notes_on_the_results": {"notes": ["DFT reaches this structure both by itself and after a learned potential has taken the relaxation's first steps. No distortion of lower symmetry was looked for, except any that an order of spins or orbitals brings, so the crystal may be unstable against one.", "The AuZn in the mixture lies 10 meV per atom below a measured form, which is in space group Pm-3m (COD 1510322).", "No lower state came from starting with parallel spins."]}, "run_times": {"relaxation_and_ground_state": ["The learned potential PET-MAD, first guess at the structure, which DFT may not use (16 atoms): 11 s on 4 vCPUs (AMD EPYC).", "r²SCAN single point, 6 runs (16 atoms): from 16 s (140 k-points, light settings) to 2.3 min (140 k-points, spin-polarised, light settings) on 4 vCPUs, summing to 4.8 min.", "r²SCAN relaxation, 3 runs (16 atoms): from 54 s (60 k-points, 9 steps) to 72 s (378 k-points, 6 steps) on 4 vCPUs, summing to 3.1 min.", "r²SCAN single point with band energies (16 atoms, 180 k-points, bands at 177 k-points): 95 s on 4 vCPUs (Intel Xeon 6975P-C).", "r²SCAN single point with density of states (16 atoms, 96 k-points, 768-point k-mesh for the density of states): 60 s on 4 vCPUs (Intel Xeon Platinum 8259CL).", "r²SCAN+SOC single point with density of states (16 atoms, 96 k-points, 768-point k-mesh for the density of states): 5 s on one H100 GPU.", "Together these used 43 vCPU-minutes and 5 s of an H100."]}}